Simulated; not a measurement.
{"formula": "Na3Sr2EuSb2As", "space_group": "Amm2", "property": "effective masses", "method": {"name": "r²SCAN+rVV10 without spin–orbit coupling or phonons, as the bare bands' conductivity masses, averaged over each edge's carriers at 300 K", "program": "The DFT code and BoltzTraP2 26.3.1", "known_error": "We have no test on magnets or on bands as narrow as its holes', whose masses depend strongly on the functional, and whose real carriers often hop as small polarons."}, "notes": ["A carrier's mass is the harmonic mean over directions.", "The distance to the next band is the least at one k-point, among the states within 0.1 eV of the edge.", "A density-of-states mass is that of one band with both spins which would hold as many carriers.", "The moments are held in their order, which a real crystal may have lost at 300 K. Another order, even of nearly the same energy, can halve or double a heavy mass.", "Values are capped at 50 mₑ. A heavier mass is only rough, and the interpolation's noise can make it far too light.", "r²SCAN+rVV10 puts europium's filled 4f states too high, so the holes here may be theirs where a real crystal's aren't.", "The remaining notes are on the crystal's structure and ground state.", "r²SCAN can make the volume of a compound of divalent Eu 5% too small.", "r²SCAN puts europium's filled 4f states too high, so the real gap may be much wider than r²SCAN's.", "The ground state's two gaps alone don't show whether spin–orbit coupling has inverted the bands.", "With spin–orbit coupling a gap in r²SCAN+rVV10 is usually too narrow, unless the bands are inverted, so it needn't be nearer the real one than the gap without.", "r²SCAN+rVV10 can choose the wrong magnetic order, or give one to a crystal that really has none."], "caution": "Some of these results are doubtful; see the notes after them.", "structure": {"cell": {"a": 4.734, "b": 13.917, "c": 8.078}, "sites": [["Na", "2a", 0, 0, 0], ["Na", "4d", 0, 0.1171, 0.3513], ["Sr", "4e", 0.5, 0.2016, 0.031], ["Eu", "2b", 0.5, 0, 0.6326], ["Sb", "4d", 0, 0.1645, 0.7322], ["As", "2b", 0.5, 0, 0.2391]], "relaxed_in": "r²SCAN+rVV10", "starting_structure": "a calculated one from the Open Quantum Materials Database"}, "values": {"electron_mass_mₑ": 0.28, "electron_masses_by_direction_mₑ": {"along a": 0.11, "along b": 1.2, "along c": 1.2}, "electron_density_of_states_mass_mₑ": 0.31, "effective_density_of_conduction_states_at_300_K_per_cm3": 4.4e+18, "conduction_bottom_at": "Γ", "distance_to_the_next_conduction_band_of_its_spin_eV": 0.31, "distance_to_the_conduction_bottom_of_the_other_spin_eV": 0.26, "hole_mass_mₑ": 9.2, "hole_masses_by_direction_mₑ": {"along a": 3.2, "along b": "over 50", "along c": "over 50"}, "hole_density_of_states_mass_mₑ": 5.7, "effective_density_of_valence_states_at_300_K_per_cm3": 3.4e+20, "valence_top_at": "Γ", "distance_to_the_next_valence_band_of_its_spin_eV": 0.0, "distance_to_the_valence_top_of_the_other_spin_eV": 1.01}, "ground_state": {"method": "r²SCAN+rVV10", "program": "dft", "energy_above_hull_meV_per_atom": 23, "magnetic_order": "ferromagnetic", "kind_of_order_is_decided_in_this_method": false}, "notes_on_the_results": {"notes": ["Spin–orbit coupling, which is left out, takes much of r²SCAN+rVV10's gap, so the real masses may be far from these, and even several times lighter.", "Holes, whose edge lies at Γ: 3.21 mₑ along a, 110 along b and 220 along c, with a harmonic mean of 9.22. Their density-of-states mass, that of one band with both spins which would hold as many carriers as all their valleys do, is 5.72 mₑ. At the edge's own wavevector, the next band of its spin lies 0.09 eV lower. Among the states within 0.1 eV of the edge, that vertical distance falls to zero. The other spin's edge lies about 1.01 eV lower.", "The gap of these bands, 0.30 eV, is well under HSE06's, 1.46, so a light band's mass is probably too light.", "The remaining notes are on the crystal's structure and ground state.", "The magnetic order is undecided, since the lowest states are too close to rank with confidence.", "The gap depends on the order: in r²SCAN+rVV10 and on the same k-points, another state, with opposed spins and no net moment, has a gap that is 0.10 eV wider."]}, "run_times": {"this_property": ["r²SCAN+rVV10 single point with band energies, 6 runs (9 atoms, 144 k-points, spin-polarised): from 24 s to 63 s (both of those: bands at 320 k-points) on 16 vCPUs, summing to 4.3 min.", "BoltzTraP2, band interpolation and Boltzmann transport (9 atoms, 11 bands, 474 irreducible k-points): 15 s on 4 vCPUs (Intel Xeon).", "Together these used 70 vCPU-minutes."]}}